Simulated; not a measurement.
{"material": "amorphous SiO₂/largely crystalline HfO₂ with an oxide layer of 75% Ta and 25% Y", "family": "dipole layers between amorphous silica and largely crystalline hafnia", "design": {"dopant": "Ta", "codopant": "Y", "share": 25}, "added_cations_1e14_per_cm2": {"Ta": 5.44, "Y": 1.81}, "method": "Learned potentials made this structure. NEP89 quenched the two films, and PET-MAD relaxed them, and then, with every mass set to 25 u, melted the middle of the stack at 5000 K, held it at 3200 K for 4.5 ps, cooled it to 1400 K in 9 ps and then to 100 K, and relaxed it. r²SCAN at 500 eV (PAW, Γ point, dipole correction) then relaxed it for up to 12 steps, towards 0.12 eV/Å. Atoms tagged 0 stayed where the potentials put them, and those tagged 2 moved as one body. The undoped stacks' and crystalline oxides' values were calculated beforehand in the DFT code, with the same PAW files. A threshold shift is the vacuum step of a blank, which is the same stack with a layer of HfO₂, less this stack's.", "check_against_measurements": "This method missed its check: for six elements, differences between mean shifts were 0.32 V off, where 0.25 was allowed and predicting no change gives 0.44. That supports a large change's direction, and not its size. The other quantities are unchecked. Measured with Y alone, in other stacks: −0.14 V for 0.1 nm of its oxide, and −0.22 V for 0.7 nm (Zheng et al., IEEE Transactions on Electron Devices, 2022).", "limits": "There is no silicon channel, gate metal or fixed charge, and the layer was put at the interface by hand. The potentials have no explicit long-range electrostatics. PET-MAD's energies favour large dipoles more than r²SCAN's do, so it probably exaggerates differences between layers. The slab's free faces can set its gap. The melt's height is fixed by an assumed volume for each oxide, which the added thickness mostly repeats.", "note": "This is one small glass. Its step scatters from glass to glass by 0.6 to 1.2 V, depending on the layer, so only the mean of many is a prediction. A state's shares are as the DFT code divides it among the atoms, and another division would give other shares.", "zero_of_the_shifts": "The blank only adds HfO₂ to HfO₂, which should shift nothing, yet its vacuum step lies 0.26 ± 0.05 V from that of the stack with no layer, for an unknown cause. So the zero of these shifts is unsure by about that much, and those from the blank were mostly more negative than the measured ones. This layer's mean shift is negative from the blank and positive from the stack with no layer, so the calculation doesn't show which way it moves a threshold.", "threshold_shift_of_all_cells_V": {"mean": -0.207, "standard_error": 0.069, "cells": 126, "mean_from_the_stack_with_no_layer": 0.056}, "r2SCAN": {"vacuum_step_hafnia_less_silica_eV": -1.165, "slab_gap_eV": 3.629, "highest_filled_state_shares": {"O": 0.95, "Si": 0.01, "Hf": 0.02, "Ta": 0.01, "Y": 0.01}, "lowest_empty_state_shares": {"O": 0.33, "Si": 0.01, "Hf": 0.03, "Ta": 0.62, "Y": 0.01}, "threshold_shift_V": -0.689, "largest_force_left_eV_per_angstrom": 0.101, "dopants": {"Ta": {"effective_coordination_number": 4.98, "oxygen_bond_angstrom": 1.942, "share_of_its_oxygens_on_Si": 0.25, "share_of_its_oxygens_on_Hf": 0.57}, "Y": {"effective_coordination_number": 4.99, "oxygen_bond_angstrom": 2.253, "share_of_its_oxygens_on_Si": 0.5, "share_of_its_oxygens_on_Hf": 0.2}}, "Si_O_Si_bridges": 42, "oxygens_on_one_Si": 12, "O_O_bonds": 0}, "structure_from_the_learned_potentials": {"cell_angstrom": [10.5, 10.5, 30.0], "elements": "O O O O O O O O O O Si O O Si O Si O Si Si Si O O Si O Si Si O O O O O O O O O Si Si Si Si O O O O Si Si Si Si O O O O O O Si O Si Si Si O Si Si O O O Si O O O O O O O Hf O O Hf O O O Hf Hf O Hf O Hf Hf Hf Hf O Hf O O Hf O O O Hf Hf Hf O O O O O O O O O O O O Hf Hf O Hf Hf O O O Hf O O Hf O O O O O Hf O O O O O O Hf O O Hf O O O O Hf O O O O O O O O O O O Ta O O Ta Y Ta O O O Ta Ta Ta O Y O", "tags": "00000010100110011001011100111000000101111111001101010010101110101011111111121122221111221121212211222221111222121122121111112121212212212211222211111111111111111111111111", "positions_angstrom": [[5.554, 1.892, 6.41], [6.562, 4.452, 5.902], [10.26, 9.547, 7.848], [0.335, 1.472, 8.966], [4.855, 10.169, 7.775], [3.696, 0.195, 5.434], [3.46, 4.899, 13.892], [0.95, 10.071, 5.521], [1.535, 8.583, 12.393], [6.982, 8.707, 7.876], [5.445, 3.518, 6.704], [3.132, 7.478, 16.12], [4.696, 0.865, 11.731], [2.313, 3.588, 6.338], [0.058, 5.784, 8.113], [3.356, 7.156, 9.489], [3.3, 6.884, 11.139], [0.138, 5.9, 6.499], [1.889, 1.726, 8.57], [2.769, 9.02, 16.547], [4.656, 7.613, 8.68], [2.511, 5.876, 8.911], [6.954, 8.576, 13.082], [7.989, 3.474, 9.421], [2.177, 0.62, 5.894], [10.296, 10.442, 9.176], [6.316, 5.387, 12.966], [2.08, 0.623, 11.986], [1.629, 4.689, 16.017], [8.821, 9.131, 5.817], [3.919, 3.954, 6.246], [5.776, 3.847, 8.294], [0.394, 7.495, 6.149], [2.238, 0.575, 7.502], [6.264, 9.827, 5.634], [6.128, 0.239, 11.213], [7.304, 8.705, 6.262], [3.25, 1.469, 11.328], [0.942, 5.638, 9.442], [9.476, 3.811, 15.423], [8.743, 0.607, 9.464], [6.586, 5.542, 10.426], [2.338, 8.46, 9.662], [1.858, 7.732, 11.093], [7.601, 5.665, 6.344], [6.919, 4.729, 9.098], [8.318, 2.043, 10.17], [3.215, 2.961, 12.008], [7.612, 5.646, 7.967], [5.837, 4.494, 18.636], [9.173, 5.46, 5.898], [1.473, 2.077, 14.484], [2.057, 3.175, 7.886], [10.387, 9.056, 6.305], [0.201, 9.879, 10.655], [5.102, 0.3, 6.29], [7.383, 5.884, 11.852], [5.566, 8.991, 8.64], [0.466, 4.29, 10.193], [0.875, 10.069, 12.166], [10.037, 4.019, 11.527], [7.103, 7.134, 5.807], [1.318, 9.481, 16.01], [1.957, 2.213, 5.472], [8.121, 7.628, 15.685], [1.336, 4.87, 5.988], [5.8, 9.6, 10.106], [7.587, 7.476, 12.014], [4.526, 5.402, 16.613], [0.655, 6.757, 10.613], [2.98, 1.606, 9.755], [6.845, 1.629, 10.772], [4.712, 2.86, 19.229], [8.821, 5.084, 11.796], [7.946, 4.173, 20.249], [1.202, 7.179, 23.034], [6.288, 9.486, 18.846], [8.278, 1.609, 20.876], [8.202, 5.814, 24.509], [9.952, 4.514, 24.138], [4.705, 1.93, 23.037], [4.705, 5.811, 24.506], [1.138, 2.442, 18.694], [7.919, 6.979, 20.743], [3.102, 5.546, 20.483], [7.933, 8.205, 19.015], [6.45, 9.763, 24.136], [6.455, 4.518, 24.137], [3.881, 10.093, 16.054], [6.444, 0.334, 20.45], [6.451, 8.29, 22.744], [6.41, 3.962, 15.368], [1.201, 1.928, 23.038], [3.042, 1.61, 19.009], [1.201, 8.619, 24.559], [8.2, 0.561, 24.513], [1.226, 7.944, 19.194], [9.923, 0.043, 20.487], [9.95, 9.765, 24.137], [2.953, 3.04, 22.752], [9.952, 3.04, 22.75], [8.199, 8.62, 24.556], [4.706, 3.37, 24.563], [2.856, 9.083, 18.223], [0.966, 6.539, 17.719], [4.64, 4.299, 20.735], [1.163, 1.711, 20.787], [4.699, 0.561, 24.508], [9.952, 8.29, 22.747], [2.952, 8.292, 22.746], [8.107, 9.643, 20.553], [8.202, 7.178, 23.031], [4.716, 8.216, 19.205], [1.23, 1.538, 16.978], [4.701, 7.179, 23.032], [2.953, 4.514, 24.139], [3.266, 6.738, 18.84], [1.203, 5.81, 24.507], [9.832, 1.319, 18.928], [6.507, 5.582, 20.396], [0.144, 10.454, 13.524], [6.232, 6.942, 18.772], [10.03, 5.216, 16.623], [9.302, 0.919, 15.739], [8.203, 3.371, 24.563], [1.355, 9.618, 20.484], [9.95, 5.762, 22.551], [6.504, 1.85, 19.138], [8.202, 1.928, 23.038], [4.705, 1.624, 20.942], [1.202, 3.368, 24.566], [2.945, 0.512, 22.552], [1.431, 6.808, 20.793], [2.952, 5.763, 22.552], [9.948, 0.512, 22.553], [2.914, 0.377, 20.538], [4.702, 8.619, 24.56], [6.449, 0.513, 22.552], [8.02, 2.461, 15.325], [4.68, 6.922, 20.876], [1.199, 0.56, 24.511], [6.454, 5.763, 22.549], [6.455, 3.041, 22.749], [2.951, 9.766, 24.137], [6.718, 6.671, 15.774], [4.498, 2.566, 17.207], [8.265, 5.652, 17.61], [4.521, 9.621, 20.595], [8.206, 8.442, 17.058], [6.426, 1.069, 15.718], [10.128, 3.795, 18.477], [5.442, 8.226, 13.469], [9.428, 6.7, 15.462], [7.907, 8.591, 14.392], [9.429, 2.52, 11.292], [2.27, 3.524, 13.591], [9.944, 8.757, 19.161], [7.501, 2.437, 13.471], [4.665, 1.343, 15.874], [4.856, 6.519, 14.506], [2.733, 5.648, 17.156], [0.677, 4.09, 12.729], [4.081, 2.283, 14.367], [7.702, 3.166, 17.391], [6.602, 4.994, 16.95], [0.55, 0.658, 15.378], [8.432, 2.808, 19.116], [2.585, 4.28, 18.782], [5.692, 3.304, 13.178], [6.991, 10.042, 12.368]]}, "structure_after_r2SCAN": {"cell_angstrom": [10.5, 10.5, 30.0], "elements": "O O O O O O O O O O Si O O Si O Si O Si Si Si O O Si O Si Si O O O O O O O O O Si Si Si Si O O O O Si Si Si Si O O O O O O Si O Si Si Si O Si Si O O O Si O O O O O O O Hf O O Hf O O O Hf Hf O Hf O Hf Hf Hf Hf O Hf O O Hf O O O Hf Hf Hf O O O O O O O O O O O O Hf Hf O Hf Hf O O O Hf O O Hf O O O O O Hf O O O O O O Hf O O Hf O O O O Hf O O O O O O O O O O O Ta O O Ta Y Ta O O O Ta Ta Ta O Y O", "tags": "00000010100110011001011100111000000101111111001101010010101110101011111111121122221111221121212211222221111222121122121111112121212212212211222211111111111111111111111111", "positions_angstrom": [[5.554, 1.892, 6.41], [6.562, 4.452, 5.902], [10.26, 9.547, 7.848], [0.335, 1.472, 8.966], [4.855, 10.169, 7.775], [3.696, 0.195, 5.434], [3.332, 4.753, 13.804], [0.95, 10.071, 5.521], [1.522, 8.474, 12.39], [6.982, 8.707, 7.876], [5.445, 3.518, 6.704], [2.706, 7.191, 15.965], [4.621, 0.959, 11.743], [2.313, 3.588, 6.338], [0.058, 5.784, 8.113], [3.374, 7.093, 9.482], [3.326, 6.806, 11.136], [0.138, 5.9, 6.499], [1.889, 1.726, 8.57], [2.328, 8.731, 16.396], [4.656, 7.613, 8.68], [2.506, 5.808, 8.926], [6.723, 8.51, 13.013], [7.977, 3.467, 9.418], [2.177, 0.62, 5.894], [10.296, 10.442, 9.176], [6.131, 5.332, 12.933], [2.036, 0.464, 12.0], [1.381, 4.361, 15.641], [8.821, 9.131, 5.817], [3.919, 3.954, 6.246], [5.776, 3.847, 8.294], [0.394, 7.495, 6.149], [2.238, 0.575, 7.502], [6.264, 9.827, 5.634], [6.023, 0.254, 11.216], [7.304, 8.705, 6.262], [3.11, 1.453, 11.372], [0.926, 5.573, 9.446], [9.1, 3.52, 15.31], [8.747, 0.592, 9.448], [6.483, 5.51, 10.404], [2.34, 8.378, 9.672], [1.874, 7.635, 11.093], [7.601, 5.665, 6.344], [6.919, 4.729, 9.098], [8.26, 2.008, 10.147], [2.924, 2.909, 12.05], [7.612, 5.646, 7.967], [5.391, 4.087, 18.502], [9.173, 5.46, 5.898], [1.099, 1.861, 14.346], [2.057, 3.175, 7.886], [10.387, 9.056, 6.305], [0.19, 9.777, 10.596], [5.102, 0.3, 6.29], [7.23, 5.829, 11.854], [5.566, 8.991, 8.64], [0.364, 4.246, 10.189], [0.819, 9.928, 12.107], [9.902, 3.995, 11.512], [7.103, 7.134, 5.807], [0.872, 9.223, 15.909], [1.957, 2.213, 5.472], [7.747, 7.393, 15.6], [1.336, 4.87, 5.988], [5.706, 9.587, 10.124], [7.413, 7.429, 11.973], [4.15, 5.17, 16.523], [0.658, 6.674, 10.634], [2.931, 1.574, 9.781], [6.777, 1.56, 10.65], [4.307, 2.432, 19.082], [8.682, 5.055, 11.785], [7.478, 3.727, 20.127], [0.738, 6.706, 22.87], [5.848, 9.05, 18.703], [7.828, 1.159, 20.713], [7.737, 5.34, 24.346], [9.488, 4.041, 23.975], [4.24, 1.457, 22.873], [4.24, 5.338, 24.342], [0.685, 2.08, 18.569], [7.453, 6.522, 20.603], [2.651, 5.132, 20.309], [7.507, 7.764, 18.882], [5.986, 9.29, 23.972], [5.99, 4.044, 23.973], [3.443, 9.785, 15.861], [6.016, -0.101, 20.281], [5.986, 7.817, 22.58], [6.014, 3.775, 15.289], [0.737, 1.455, 22.874], [2.584, 1.276, 18.903], [0.736, 8.146, 24.395], [7.736, 0.088, 24.35], [0.804, 7.544, 19.041], [9.483, -0.384, 20.323], [9.486, 9.292, 23.973], [2.488, 2.567, 22.589], [9.488, 2.567, 22.587], [7.734, 8.147, 24.392], [4.241, 2.897, 24.399], [2.445, 8.738, 18.073], [0.564, 6.154, 17.489], [4.151, 3.854, 20.583], [0.697, 1.257, 20.649], [4.234, 0.088, 24.345], [9.488, 7.817, 22.583], [2.488, 7.818, 22.583], [7.671, 9.201, 20.404], [7.737, 6.705, 22.868], [4.274, 7.805, 19.042], [0.825, 1.298, 16.827], [4.237, 6.706, 22.868], [2.489, 4.041, 23.975], [2.805, 6.367, 18.679], [0.738, 5.336, 24.343], [9.396, 0.921, 18.772], [6.046, 5.142, 20.256], [-0.087, 10.237, 13.368], [5.785, 6.504, 18.588], [9.569, 4.923, 16.522], [8.899, 0.684, 15.5], [7.738, 2.898, 24.4], [0.93, 9.195, 20.302], [9.485, 5.288, 22.387], [6.087, 1.417, 18.956], [7.738, 1.455, 22.875], [4.281, 1.173, 20.774], [0.737, 2.895, 24.402], [2.48, 0.039, 22.388], [0.977, 6.371, 20.612], [2.488, 5.29, 22.389], [9.483, 0.039, 22.39], [2.477, -0.036, 20.372], [4.237, 8.146, 24.396], [5.985, 0.04, 22.389], [7.584, 2.234, 15.136], [4.232, 6.479, 20.703], [0.734, 0.087, 24.347], [5.989, 5.29, 22.385], [5.99, 2.568, 22.586], [2.486, 9.293, 23.973], [6.327, 6.479, 15.711], [4.072, 2.158, 17.083], [7.876, 5.388, 17.554], [4.061, 9.179, 20.437], [7.866, 8.176, 16.984], [6.029, 0.812, 15.527], [9.677, 3.431, 18.358], [5.193, 8.165, 13.331], [8.993, 6.39, 15.349], [7.601, 8.432, 14.373], [9.322, 2.479, 11.317], [1.95, 3.45, 13.751], [9.511, 8.289, 19.066], [7.028, 2.343, 13.316], [4.26, 1.029, 15.686], [4.545, 6.476, 14.366], [2.345, 5.304, 16.97], [0.468, 4.074, 12.766], [3.679, 2.159, 14.335], [7.281, 2.88, 17.26], [6.177, 4.758, 16.877], [0.156, 0.423, 15.212], [7.99, 2.41, 18.955], [2.117, 3.942, 18.54], [5.223, 3.323, 13.078], [6.834, 10.008, 12.384]]}, "run_times": ["melt and quench of 2 cells with the learned potential PET-MAD, 64 runs (170 atoms): 2,291 to 6,774 s each on 4 vCPUs (AMD EPYC, Intel Xeon).", "r²SCAN relaxation, 128 runs (170 atoms): 118 to 1,296 s each on 16 vCPUs (AMD EPYC, Intel Xeon).", "HSE06 single point, 4 runs (170 atoms): 442 to 1,157 s each on 16 vCPUs (AMD EPYC)."]}